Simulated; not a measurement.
{"stack_from_the_bottom_up": "Al(111) | Si-terminated CoSi2(111)", "subject": "The electrical resistance and the adhesion of a clean, sharp join of two conductors, as at the floor of a via in a chip's wiring.", "series": ["Sharp joins with Al(111) (what changes is the other conductor, and with it the match of the lattices)", "Sharp joins with Si-terminated CoSi2(111) (what changes is the other conductor, and with it the match of the lattices)"], "method": {"structure": "Plane-wave PAW r²SCAN in our DFT code, at 0 K, with a smooth cutoff centred on 510 eV and no spin–orbit coupling. The slab has 80 atoms and 49 Å², with vacuum beyond it and a dipole correction. Its crystals share one plane lattice, at which each bulk was relaxed along the normal. Each lead's outer planes keep that bulk's spacing, and the upper ones move as one block. The rest was relaxed with 16 k-points in the plane and 0.2 eV of Gaussian smearing, without spin.", "search": "The learned potentials PET-MAD-XS and PET-MAD proposed forms, in 630 relaxations and short anneals. Those varied each crystal's translation and twin, and the number of each lead's atoms at its face (by whole formula units), which come from or go to its bulk. 2 of 2 independent searches ended within 0.01 J/m² of PET-MAD's lowest. r²SCAN relaxed 8 forms, and the lowest that kept both leads' crystals whole is given. The faces, their terminations and orientation, and the repeat were chosen, and not searched. The interfaces were kept sharp, so mixing and reaction weren't tried.", "resistance": "Landauer transmission at zero bias between two semi-infinite perfect crystals, from plane-wave PAW DFT in our DFT code, in r²SCAN, PBEsol and LAK (the meta-GGA of Lebeda, Aschebrock and Kümmel), all on one structure. The junction's potential comes from a slab of 151 atoms, with about 15 Å or more of each crystal, k-points that span 38 Å or more, a Gaussian smearing of 0.1 eV and no search for lower electronic states. Each crystal's potential comes from a bulk run of its own. The plane waves fade out smoothly around 510 eV in r²SCAN, 390 eV in PBEsol and 570 eV in LAK. The conductance per area, G, is averaged over the electrons' energies at 300 K, with the atoms at rest, and is summed over 100 inequivalent k-points in r²SCAN, on a fixed mesh of 14×14. With G₁ and G₂ the perfect crystals' ballistic conductances, the specific resistance is 1/G − (1/G₁ + 1/G₂)/2, a formula that takes the arriving electrons' directions to be randomised. 1 fΩ m² is 10⁻¹⁵ Ω m².", "adhesion": "The work of adhesion parts two materials. A bare lead is left with a perfect, pure face, for which any atoms come from or go to its bulk. Each half keeps the stack's plane lattice, and was shaken and relaxed by r²SCAN, with no search for reconstructions. The energies are single points with 36 k-points and 0.15 eV of smearing, extrapolated to none, each with a search for lower electronic states, which tries other magnetic orders in r²SCAN only. PBEsol and RPBE use r²SCAN's structures, scaled evenly to their own mean volume of the two leads."}, "checks_and_errors": {"resistance": "This method missed its lab check. On sharp joins of 27 pairs of elemental metals, the main method differed from the resistances measured in cold, mostly sputtered multilayers by a factor of 1.8 on average, with 16 too high, and several off by over threefold. A magnet counted by a quarter of the sum of its two spins' resistances. Without the 4 pairs that mix most in those samples the mean factor was 1.6. Where two pairs' measurements differ by over 75%, it ordered them rightly 83% of the time. Through a layer of h-BN it was many orders of magnitude under the one measurement, whose transferred sheet may not have been in clean contact. We found no usable measurement for a conducting liner, a residue or a compound's join. As a second code, SIESTA with TBtrans repeated 88 of our smaller junctions in PBEsol, on the same structures and by the same formula. Of those, 53 had a liner or residue, and 81 were drawn at random. It gave no result on 2 more. It hadn't finished 2 more. Our DFT code's whole resistance differed from SIESTA's by a median 1.9%, and by at most 17%.", "adhesion": "Works of adhesion missed our lab check, on 12 similar pairs, nearly all with Cu. Clean cells at 0 K differed from the measurements, most of which were made hot, by 99% of their size on average (10 too high).", "our_tests_of_these_stacks": "In 12 stacks, longer leads with refined k-points moved the resistance by under 4%, but by 9% through graphene. In eight, denser k-points moved the work by under 1%. Relaxing 4 Å more of each lead moved the work by up to 3%, and the resistance by up to 4% in six joins and by 5, 9 and 21% through three crystalline films. In 12 joins drawn at random, a search of twice the effort from another seed found a form over 0.01 J/m² lower once, by 0.02 J/m². Another orientation can change both values far more. ", "limits": "A real join is often rough, mixed or contaminated. A small repeat has no widely spaced misfit dislocations, and fixes the crystals' orientation and strain."}, "layers_in_r²SCAN": {"lower Al": {"crystal": "fcc", "surface_cells": 7, "principal_strains_in_the_plane_percent": [0.3, 0.3], "strain_along_the_normal_percent": -0.2}, "upper CoSi2": {"crystal": "fluorite", "surface_cells": 4, "principal_strains_in_the_plane_percent": [-0.3, -0.3], "strain_along_the_normal_percent": 0.2, "least_angle_between_its_closest_rows_and_those_of_the_crystal_below_deg": 19}, "atoms_added_to_the_lower_and_the_upper_lead's_perfect_face": [-3, 0]}, "resistance": {"by_method": {"r²SCAN": {"specific_resistance_fOhm_m2": 1.71, "conductance_per_fOhm_m2": 0.374, "perfect_crystal's_ballistic_conductance_per_fOhm_m2": {"lower Al": 1.39, "upper CoSi2": 0.832}, "percent_of_channels_reflected": {"lower Al": 73.1, "upper CoSi2": 55.0}, "percent_that_must_reflect_for_want_of_a_channel_at_the_same_wavevector_of_this_cell": {"lower Al": 40.0, "upper CoSi2": 0.0}, "change_in_the_resistance_on_every_other_k_point_percent": -2.0}, "PBEsol": {"specific_resistance_fOhm_m2": 1.6, "conductance_per_fOhm_m2": 0.393, "perfect_crystal's_ballistic_conductance_per_fOhm_m2": {"lower Al": 1.45, "upper CoSi2": 0.838}, "percent_of_channels_reflected": {"lower Al": 73.0, "upper CoSi2": 53.1}, "percent_that_must_reflect_for_want_of_a_channel_at_the_same_wavevector_of_this_cell": {"lower Al": 42.0, "upper CoSi2": 0.0}, "change_in_the_resistance_on_every_other_k_point_percent": -3.7}, "LAK": {"specific_resistance_fOhm_m2": 1.82, "conductance_per_fOhm_m2": 0.3577, "perfect_crystal's_ballistic_conductance_per_fOhm_m2": {"lower Al": 1.37, "upper CoSi2": 0.824}, "percent_of_channels_reflected": {"lower Al": 73.8, "upper CoSi2": 56.6}, "percent_that_must_reflect_for_want_of_a_channel_at_the_same_wavevector_of_this_cell": {"lower Al": 40.0, "upper CoSi2": 0.0}, "change_in_the_resistance_on_every_other_k_point_percent": -0.8}}, "range_across_methods_as_percent_of_their_mean": 12.8, "what_it_adds_to_a_via_of_10_by_10_nm_in_r²SCAN_ohm": 17.1, "specific_resistance_if_the_join_scattered_every_electron_at_random_from_r²SCAN's_leads_fOhm_m2": 0.96}, "adhesion": {"lower Al | upper CoSi2": {"work_of_adhesion_J_m2": {"r²SCAN": 1.94, "PBEsol": 1.99, "RPBE": 1.5}, "work_functions_of_the_parted_faces_in_r²SCAN_eV": {"lower half": 4.12, "upper half": 5.17}}}, "with_copper_for_comparison": {"Cu(111) | Al(111)": {"specific_resistance_fOhm_m2": {"r²SCAN": 0.381, "PBEsol": 0.328, "LAK": 0.408}, "work_of_adhesion_J_m2": {"r²SCAN": 2.55, "PBEsol": 2.68, "RPBE": 1.96}}, "Cu(111) | Si-terminated CoSi2(111)": {"specific_resistance_fOhm_m2": {"r²SCAN": 1.72, "PBEsol": 1.65, "LAK": 1.78}, "work_of_adhesion_J_m2": {"r²SCAN": 2.65, "PBEsol": 2.8, "RPBE": 1.95}}}, "bonds_and_charges_in_r²SCAN": {"lower Al | upper CoSi2": {"spacing_of_the_two_first_layers_A": 1.7, "their_ranges_of_heights_A": [0.03, 0.02], "pairs_of_the_two_materials": {"Al-Si": {"shortest_A": 2.57, "within_2.78_A": {"per_nm2": 18.5, "mean_A": 2.66}}, "Al-Co": {"shortest_A": 2.32, "within_3.01_A": {"per_nm2": 8.2, "mean_A": 2.36}}}, "atoms_at_the_interface": {"lower Al": {"Al": {"atoms": 4}}, "upper CoSi2": {"Si": {"atoms": 4}}}}, "the leads' deeper relaxed planes": {"lower Al": {"Al": {"atoms": 14}}, "upper CoSi2": {"Si": {"atoms": 12}, "Co": {"atoms": 4}}}}, "structure": {"about": "The relaxed slab. Its first 14 atoms and its next 24 are perfect crystal, which the lower and the upper lead continue.", "cell_A": [[7.4953, 0.0, 0.0], [-3.7477, 6.4911, 0.0], [0.0, 0.0, 35.0]], "atoms_A": [["Al", 3.212, 4.946, 8.802], ["Al", 6.425, 1.236, 8.802], ["Al", -1.606, 4.018, 8.802], ["Al", 1.606, 0.309, 8.802], ["Al", 1.071, 3.091, 8.802], ["Al", 0.535, 5.873, 8.802], ["Al", 3.748, 2.164, 8.802], ["Al", 2.142, 6.182, 6.5], ["Al", 5.354, 2.473, 6.5], ["Al", -2.677, 5.255, 6.5], ["Al", 0.535, 1.546, 6.5], ["Al", 0.0, 4.327, 6.5], ["Al", 3.212, 0.618, 6.5], ["Al", 2.677, 3.4, 6.5], ["Si", -0.803, 2.014, 23.413], ["Si", 2.944, 2.014, 23.413], ["Si", 1.07, 5.259, 23.413], ["Si", -2.677, 5.259, 23.413], ["Co", 2.944, 6.341, 24.187], ["Co", -0.803, 6.341, 24.187], ["Co", 1.07, 3.096, 24.187], ["Co", 4.818, 3.096, 24.187], ["Si", 4.818, 0.932, 24.961], ["Si", 1.07, 0.932, 24.961], ["Si", -0.803, 4.178, 24.961], ["Si", 2.944, 4.178, 24.961], ["Si", 1.07, 3.096, 26.489], ["Si", 4.818, 3.096, 26.489], ["Si", 2.944, 6.341, 26.489], ["Si", -0.803, 6.341, 26.489], ["Co", 1.07, 0.932, 27.263], ["Co", 4.818, 0.932, 27.263], ["Co", 2.944, 4.178, 27.263], ["Co", -0.803, 4.178, 27.263], ["Si", -0.803, 2.014, 28.037], ["Si", 2.944, 2.014, 28.037], ["Si", 1.07, 5.259, 28.037], ["Si", -2.677, 5.259, 28.037], ["Al", 5.346, 2.499, 13.53], ["Al", -2.677, 5.26, 13.47], ["Al", 0.503, 1.597, 13.373], ["Al", 0.057, 4.334, 13.37], ["Al", 3.191, 0.604, 13.525], ["Al", 2.641, 3.359, 13.378], ["Al", 2.161, 6.178, 13.524], ["Al", 4.293, 3.714, 11.143], ["Al", 0.001, -0.005, 11.137], ["Al", -0.551, 2.799, 11.098], ["Al", -1.068, 5.571, 11.137], ["Al", 2.144, 1.83, 11.104], ["Al", 1.63, 4.653, 11.102], ["Al", 4.823, 0.923, 11.163], ["Si", -0.791, 6.344, 17.376], ["Si", 2.941, 6.36, 17.377], ["Si", 4.81, 3.087, 17.367], ["Si", 1.071, 3.101, 17.352], ["Co", -0.791, 4.171, 17.994], ["Co", 2.93, 4.177, 17.994], ["Co", 4.818, 0.935, 18.012], ["Co", 1.076, 0.954, 17.999], ["Si", -2.676, 5.263, 18.845], ["Si", 1.071, 5.254, 18.837], ["Si", 2.94, 2.023, 18.838], ["Si", -0.798, 2.023, 18.838], ["Si", 4.818, 0.931, 20.353], ["Si", 1.072, 0.934, 20.344], ["Si", -0.801, 4.176, 20.342], ["Si", 2.943, 4.177, 20.343], ["Co", 1.07, 5.259, 21.106], ["Co", -2.677, 5.258, 21.104], ["Co", -0.804, 2.012, 21.107], ["Co", 2.946, 2.014, 21.108], ["Si", -0.803, 6.341, 21.886], ["Si", 2.945, 6.339, 21.886], ["Si", 4.819, 3.096, 21.886], ["Si", 1.071, 3.096, 21.887], ["Al", 3.279, 4.465, 15.666], ["Al", -1.212, 4.336, 15.664], ["Al", 1.135, 0.504, 15.669], ["Al", 4.823, 0.927, 15.691]]}, "run_times": ["r²SCAN relaxation of a bulk crystal, in our DFT code, 2 runs (1 to 3 atoms): 4 to 5 s each on 8 vCPUs (AMD EPYC).", "r²SCAN relaxation of the bulk crystals on their common plane lattice, in our DFT code (3 atoms): 17 s on 16 vCPUs (AMD EPYC).", "search for the stack's forms with the learned potentials PET-MAD-XS and PET-MAD, 2 runs (80 atoms): 511 to 782 s each on 16 vCPUs (Intel Xeon).", "r²SCAN relaxation of the stack, in our DFT code, 8 runs (80 to 83 atoms): 64 to 430 s each on 16 vCPUs (AMD EPYC, Intel Xeon, Intel Xeon 6975P-C).", "r²SCAN single point of a strained bulk crystal, in our DFT code (1 atoms): 12 s on 16 vCPUs (AMD EPYC).", "r²SCAN single point, in our DFT code, 3 runs (35 to 80 atoms): 160 to 833 s each on 16 vCPUs (AMD EPYC, Intel Xeon, Intel Xeon 6975P-C).", "r²SCAN relaxation of one of the parted halves, in our DFT code, 2 runs (35 to 48 atoms): 13 to 71 s each on 16 vCPUs (AMD EPYC, Intel Xeon).", "PBEsol relaxation of a bulk crystal, in our DFT code, 2 runs (1 to 3 atoms): 5 to 8 s each on 8 vCPUs (AMD EPYC).", "PBEsol single point, in our DFT code, 3 runs (35 to 80 atoms): 94 to 565 s each on 16 vCPUs (Intel Xeon 6975P-C, Intel Xeon Platinum 8259CL, Intel Xeon Platinum 8488C).", "RPBE relaxation of a bulk crystal, in our DFT code, 2 runs (1 to 3 atoms): 5 to 11 s each on 8 vCPUs (AMD EPYC).", "RPBE single point, in our DFT code, 3 runs (35 to 80 atoms): 69 to 249 s each on 16 vCPUs (AMD EPYC, Intel Xeon 6975P-C).", "PBEsol single point of a strained bulk crystal, in our DFT code (1 atoms): 21 s on 16 vCPUs (Intel Xeon).", "RPBE single point of a strained bulk crystal, in our DFT code (1 atoms): 13 s on 16 vCPUs (Intel Xeon).", "r²SCAN transmission in our DFT code (151 atoms): 43 s on one H100.", "PBEsol transmission in our DFT code (151 atoms): 35 s on one H100.", "LAK transmission in our DFT code (151 atoms): 51 s on one H100."]}